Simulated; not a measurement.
{"fragment": "CH3C(CH2)CH3", "formula": "C4H8", "face": "Al₃Ti(110)", "about": "Part of a network of reactions for the thermal atomic layer deposition of Al3Ti on itself. The slab was cut from the crystal at rev-vdW-DF2's lattice (a = 3.833, c = 8.610 Å), and is 8.1 Å thick, with its lowest 57% of atoms held and Al outermost. In rev-vdW-DF2 it had the lowest surface energy of 23 endings of 9 low-index faces that aren't polar, each in its smallest cell, at chemical potentials midway between those of the film's equilibria with its two neighbouring solids. In rev-vdW-DF2's tests of this slab with Cl, CO and an adatom, a finer k-mesh than the energies' moved an energy of adsorption by up to 0.03 eV (1.9%), a wider cell (where the site was the same) by 0.007 eV (0.5%), and more held layers by 0.07 eV (4.5%), where the percentages are of those energies' mean size.", "method": "Plane-wave PAW DFT. rev-vdW-DF2 made the structures and vibrations, from starts that learned potentials proposed, and r²SCAN+rVV10, optB88-vdW and RPBE are single points on those structures. optB88-vdW is close kin to rev-vdW-DF2, so their agreement shows little, and RPBE has no dispersion, so it binds large fragments too weakly. A star marks what is adsorbed. Each fragment is alone in its cell on a clean face, where a film that grows is crowded and rough. Energies are electronic, with no zero-point energy unless they say so. The slab is Al66Ti18, with its lowest 48 atoms held, in a cell of 1.40 nm² by 25 Å, with a dipole correction. Its k-mesh is 2×2 shifted for structures and 3×3 shifted for energies, which are extrapolated from a Gaussian smearing of 0.2 eV. Each energy had a search for lower electronic states. rev-vdW-DF2's also tested for a magnet, and the other methods have spin only where it found one. Free molecules and solids were relaxed in rev-vdW-DF2 too, in cells and meshes of their own, and each method has one cutoff for them and the slab. Atoms count as bonded within 1.22 times the sum of their covalent radii plus 0.1 Å, and hollows of different stacking aren't told apart. Wavenumbers are with the slab held still, so by the reduced mass the stretch of a bond to one of its atoms is too low, by up to about half where that atom is much the lighter.", "search": "The learned potential PET-MAD relaxed 112 starts, which were made by docking it at random sites. It then tried 64 changes to the lowest. Another learned potential relaxed 144 more starts. DFT relaxed 5 of the proposed structures.", "known_errors": ["Against 9 binding energies of H, O and small molecules on Ru, Rh and Ir, derived from measurements, the mean absolute error was 0.33 eV (29% of the mean size) in rev-vdW-DF2, 0.49 (43%) in r²SCAN+rVV10, 0.33 (29%) in optB88-vdW and 0.29 (25%) in RPBE. In rev-vdW-DF2, all of them were too strong. RPBE's error is mostly that of NH₃ and two alkanes, which it binds too weakly or not at all. In rev-vdW-DF2, 7 differences between them of over 0.2 eV (0.61 on average) were 25% off, and 100% had the right sign. So rev-vdW-DF2 missed our pass mark (0.2 eV and 25%, with differences under 50% off and 85% right in sign). Trends between faces are barely tested. No measured case had a halogen, a precursor or a large ligand, or was on Mo or a compound.", "A random 75 early fragments were searched again, about three times as hard and from another seed. In rev-vdW-DF2 that found a state over 0.1 eV lower (3% of a mean formation energy) in 6 of them, by at most 0.8 eV. The larger ones among them had had about 50 to 65 starts on PET-MAD, where later ones have 112."], "adsorption_energy_eV": {"reaction": "CH3C(CH2)CH3(g) → CH3C(CH2)CH3*", "rev-vdW-DF2": -0.53, "r²SCAN+rVV10": -0.56, "optB88-vdW": -0.58, "RPBE": 0.11, "range": "0.69 eV, 155% of their mean size (0.05 eV without RPBE)", "signs": "differ, but only by RPBE's"}, "formation_energy_eV": {"reaction": "4 CH4(g) → CH3C(CH2)CH3* + 4 H2(g)", "rev-vdW-DF2": 2.77, "r²SCAN+rVV10": 3.14, "optB88-vdW": 2.69, "RPBE": 3.79, "range": "1.10 eV, 36% of their mean size (0.45 eV without RPBE)", "signs": "agree"}, "desorption": {"about": "Whole, by detailed balance with an ideal gas, assuming that every collision sticks with no barrier, on 15 sites a nm². It may react sooner. The adsorbate's atoms vibrate harmonically on a rigid slab, with imaginary modes and those under 50 cm⁻¹ raised to that, which understates the entropy of what is loosely bound.", "°C": [200, 300, 400], "rev-vdW-DF2_zero_point_change_on_adsorbing_eV": 0.01, "free_energy_of_adsorption_at_10_Pa_eV": {"rev-vdW-DF2": [0.64, 0.87, 1.09], "r²SCAN+rVV10": [0.6, 0.83, 1.06], "optB88-vdW": [0.58, 0.81, 1.04]}, "log10_rate_constant_per_s": {"rev-vdW-DF2": [10.8, 11.6, 12.1], "r²SCAN+rVV10": [10.5, 11.3, 11.9], "optB88-vdW": [10.3, 11.1, 11.7], "range": [0.5, 0.5, 0.4]}, "unbound_at_this_structure_or_too_weakly_bound_for_a_rate_in": ["RPBE"]}, "in_rev-vdW-DF2": {"bonded": "no bond to the slab", "bonds_to_the_slab_Å": "none, and the nearest contact is 2.61 Å", "own_bonds_Å": {"C1–C4": 1.36, "C4–C5": 1.5, "C4–C9": 1.5}, "bader_charge_e": -0.07, "bader_charges_e": {"C1": -0.21, "C4": -0.01, "C5": 0.01, "C9": 0.01}, "work_function_eV": {"clean": 4.3, "with_it": 3.84}, "largest_move_of_a_slab_atom_Å": 0.09, "wavenumbers_cm-1": "36 48 64 78 115 142 158 199 380 424 431 722 807 872 928 955 968 1043 1052 1269 1352 1355 1373 1402 1416 1424 1442 1593 2893 2904 2960 2964 3013 3016 3032 3119", "poses_and_their_eV_above_it_on_the_structures_mesh": [["no bond to the slab", 0.0], ["no bond to the slab", 0.05], ["C to 1 Al (×2)", 0.13], ["C to 1 Al (×2)", 0.17]], "structure_Å": "C1 0.00 0.00 2.64; H2 0.95 -0.54 2.59; H3 -0.91 -0.60 2.57; C4 -0.04 1.31 2.99; C5 -1.34 2.04 3.17; H6 -1.42 2.85 2.43; H7 -1.37 2.52 4.17; H8 -2.21 1.38 3.07; C9 1.20 2.12 3.18; H10 2.11 1.53 3.03; H11 1.21 2.97 2.48; H12 1.22 2.55 4.20"}, "run_times": ["a search for a fragment's poses with the learned potential PET-MAD (96 atoms): 496 s on 16 vCPUs (AMD EPYC).", "relaxations with a learned potential, and not DFT (96 atoms): 7 s on one shared H100.", "rev-vdW-DF2 relaxation of a slab, 6 runs (84 to 96 atoms): 22 to 308 s each on 16 vCPUs (AMD EPYC, Intel Xeon).", "rev-vdW-DF2 single point on a slab, with a search for lower electronic states, 3 runs (84 to 96 atoms): 16 to 228 s each on 16 vCPUs (AMD EPYC).", "r²SCAN+rVV10 single point on a slab, with a search for lower electronic states, 2 runs (84 to 96 atoms): 87 to 115 s each on 16 vCPUs (AMD EPYC).", "optB88-vdW single point on a slab, with a search for lower electronic states, 2 runs (84 to 96 atoms): 23 to 52 s each on 16 vCPUs (AMD EPYC, Intel Xeon).", "RPBE single point on a slab, with a search for lower electronic states, 2 runs (84 to 96 atoms): 21 to 41 s each on 16 vCPUs (AMD EPYC).", "rev-vdW-DF2 force constants of an adsorbate by finite differences in the DFT code, 2 runs (96 atoms): 861 to 1,289 s each on 16 vCPUs (Intel Xeon)."]}